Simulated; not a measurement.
{"material": "amorphous SiO₂/largely crystalline HfO₂ with an oxide layer of 50% Lu and 50% V", "family": "dipole layers between amorphous silica and largely crystalline hafnia", "design": {"dopant": "V", "codopant": "Lu", "share": 50}, "added_cations_1e14_per_cm2": {"Lu": 3.63, "V": 3.63}, "method": "Learned potentials made this structure. NEP89 quenched the two films, and PET-MAD relaxed them, and then, with every mass set to 25 u, melted the middle of the stack at 5000 K, held it at 3200 K for 4.5 ps, cooled it to 1400 K in 9 ps and then to 100 K, and relaxed it. r²SCAN at 500 eV (PAW, Γ point, dipole correction) then relaxed it for up to 12 steps, towards 0.12 eV/Å. Atoms tagged 0 stayed where the potentials put them, and those tagged 2 moved as one body. The undoped stacks' and crystalline oxides' values were calculated beforehand in the DFT code, with the same PAW files. A threshold shift is the vacuum step of a blank, which is the same stack with a layer of HfO₂, less this stack's.", "check_against_measurements": "This method missed its check: for six elements, differences between mean shifts were 0.32 V off, where 0.25 was allowed and predicting no change gives 0.44. That supports a large change's direction, and not its size. The other quantities are unchecked. No measured shift was compared for Lu. No measured shift was compared for V.", "limits": "There is no silicon channel, gate metal or fixed charge, and the layer was put at the interface by hand. The potentials have no explicit long-range electrostatics. PET-MAD's energies favour large dipoles more than r²SCAN's do, so it probably exaggerates differences between layers. The slab's free faces can set its gap. The melt's height is fixed by an assumed volume for each oxide, which the added thickness mostly repeats.", "note": "This is one small glass. Its step scatters from glass to glass by 0.6 to 1.2 V, depending on the layer, so only the mean of many is a prediction. A state's shares are as the DFT code divides it among the atoms, and another division would give other shares.", "zero_of_the_shifts": "The blank only adds HfO₂ to HfO₂, which should shift nothing, yet its vacuum step lies 0.26 ± 0.05 V from that of the stack with no layer, for an unknown cause. So the zero of these shifts is unsure by about that much, and those from the blank were mostly more negative than the measured ones. This layer's mean shift is negative from the blank and positive from the stack with no layer, so the calculation doesn't show which way it moves a threshold.", "threshold_shift_of_all_cells_V": {"mean": -0.132, "standard_error": 0.076, "cells": 128, "mean_from_the_stack_with_no_layer": 0.132}, "r2SCAN": {"vacuum_step_hafnia_less_silica_eV": -3.185, "slab_gap_eV": 1.48, "highest_filled_state_shares": {"O": 0.81, "Si": 0.03, "Hf": 0.0, "Lu": 0.16, "V": 0.0}, "lowest_empty_state_shares": {"O": 0.26, "Si": 0.0, "Hf": 0.02, "Lu": 0.02, "V": 0.7}, "threshold_shift_V": 2.187, "largest_force_left_eV_per_angstrom": 0.066, "dopants": {"Lu": {"effective_coordination_number": 5.18, "oxygen_bond_angstrom": 2.189, "share_of_its_oxygens_on_Si": 0.35, "share_of_its_oxygens_on_Hf": 0.4}, "V": {"effective_coordination_number": 3.7, "oxygen_bond_angstrom": 1.715, "share_of_its_oxygens_on_Si": 0.25, "share_of_its_oxygens_on_Hf": 0.38}}, "Si_O_Si_bridges": 43, "oxygens_on_one_Si": 10, "O_O_bonds": 0}, "structure_from_the_learned_potentials": {"cell_angstrom": [10.5, 10.5, 30.0], "elements": "O O Si Si Si Si O Si O O O Si O O O O O O O O Si Si Si Si O O O O O O O Si O O O O O O Si O Si O O O Si Si Si Si O O Si Si Si O O O Si O O O O O O Si Si Si O O O O O O Hf O O O Hf O Hf O O Hf Hf O Hf O O O O Hf O Hf Hf O O O O O O O O O O O O O O O O Hf O O Hf Hf O Hf O O O O Hf Hf Hf O Hf Hf Hf Hf O O O O O O Hf O O O O Hf Hf O O Hf O Lu O V V Lu O V O V O O O O O O O O O O Lu O O Lu", "tags": "010000111110011101010010010000100010011011011011111011111011000100110000112111222221222122211122112221212111111212222112121212211211222112112121111111111111111111111111", "positions_angstrom": [[1.488, 1.186, 7.158], [3.606, 1.395, 10.154], [5.208, 3.607, 6.502], [2.001, 6.512, 8.723], [0.108, 1.765, 7.853], [2.524, 10.424, 6.932], [4.586, 3.732, 12.383], [0.714, 1.806, 13.723], [2.233, 2.131, 13.504], [8.988, 0.62, 17.382], [2.988, 5.78, 12.212], [10.142, 4.735, 8.153], [2.964, 9.984, 8.451], [9.043, 7.753, 10.432], [4.678, 9.496, 10.363], [7.079, 9.254, 11.174], [0.076, 7.246, 5.359], [8.945, 5.169, 11.375], [6.92, 10.474, 6.371], [5.086, 8.683, 12.852], [5.449, 0.636, 6.705], [6.545, 5.991, 6.644], [3.728, 8.523, 13.665], [3.738, 6.014, 6.367], [5.057, 3.62, 8.119], [6.706, 4.027, 10.24], [7.717, 6.801, 5.888], [5.443, 2.107, 6.025], [2.614, 6.814, 5.535], [1.752, 9.341, 6.001], [2.143, 7.175, 10.178], [5.653, 4.68, 9.182], [9.348, 0.839, 7.343], [1.266, 7.563, 7.727], [8.225, 7.04, 12.879], [9.539, 5.99, 7.332], [3.376, 6.123, 7.952], [3.222, 9.876, 14.475], [4.469, 5.179, 11.798], [9.103, 8.836, 6.474], [5.617, 9.717, 11.682], [0.202, 1.748, 9.494], [10.342, 3.314, 7.372], [2.164, 3.128, 16.444], [5.07, 6.56, 15.627], [9.23, 7.217, 6.288], [9.839, 1.387, 10.842], [7.012, 6.018, 13.323], [4.512, 5.263, 10.164], [8.947, 4.282, 9.083], [8.292, 3.986, 10.496], [4.172, 0.146, 9.33], [1.963, 6.958, 11.778], [5.725, 6.082, 12.343], [8.68, 2.512, 11.022], [0.372, 6.768, 12.09], [9.289, 6.721, 11.678], [7.96, 9.428, 8.568], [0.088, 1.378, 12.285], [9.319, 10.387, 10.603], [6.523, 4.466, 6.076], [3.907, 4.44, 5.939], [3.986, 0.092, 6.185], [8.316, 9.205, 10.154], [1.427, 7.761, 6.11], [8.323, 10.082, 7.142], [3.971, 7.497, 14.904], [2.467, 8.213, 12.691], [5.176, 6.732, 6.177], [1.083, 5.178, 8.763], [6.45, 5.825, 8.295], [5.37, 0.556, 8.324], [7.474, 1.631, 20.558], [0.75, 3.192, 18.938], [7.514, 4.26, 22.819], [8.875, 6.166, 16.389], [0.461, 7.083, 20.497], [2.293, 2.961, 20.874], [7.515, 8.041, 24.198], [0.52, 6.794, 22.616], [4.015, 4.266, 22.828], [5.765, 5.377, 23.102], [4.013, 8.044, 24.204], [7.057, 2.582, 18.658], [5.765, 0.133, 23.111], [0.515, 4.265, 22.828], [9.264, 1.495, 24.591], [9.158, 2.876, 20.457], [2.264, 1.5, 24.598], [4.014, 2.796, 24.222], [5.765, 1.497, 24.588], [7.6, 6.921, 20.426], [5.734, 4.331, 19.429], [4.031, 3.213, 19.001], [2.265, 9.192, 24.635], [2.265, 3.945, 24.641], [5.782, 7.096, 17.013], [2.208, 0.404, 20.934], [9.261, 3.94, 24.64], [0.518, 9.519, 22.818], [4.007, 1.547, 22.635], [2.203, 8.198, 20.638], [2.263, 6.75, 24.582], [0.521, 8.439, 18.657], [7.513, 1.542, 22.633], [0.193, 5.823, 18.905], [7.339, 2.284, 15.948], [5.812, 2.942, 20.863], [2.115, 10.398, 17.073], [3.985, 1.826, 20.564], [5.634, 0.394, 20.924], [4.003, 6.795, 22.618], [2.237, 9.707, 19.195], [0.517, 8.042, 24.203], [5.767, 9.188, 24.63], [2.265, 0.138, 23.116], [7.515, 9.515, 22.812], [5.919, 8.151, 20.331], [3.898, 0.511, 19.036], [4.013, 9.519, 22.818], [5.517, 9.8, 19.083], [0.514, 2.795, 24.223], [0.551, 1.845, 20.556], [9.266, 6.745, 24.57], [9.351, 9.718, 19.162], [9.265, 5.376, 23.102], [2.264, 5.382, 23.107], [4.059, 7.151, 20.451], [7.503, 5.34, 19.013], [5.768, 3.942, 24.641], [4.294, 5.13, 15.788], [0.515, 0.547, 18.973], [5.763, 6.748, 24.569], [0.516, 1.547, 22.636], [7.515, 2.793, 24.219], [2.186, 5.679, 20.882], [9.352, 0.413, 20.942], [9.263, 9.186, 24.628], [9.265, 5.656, 20.965], [9.324, 4.332, 19.066], [9.266, 0.132, 23.111], [5.859, 5.675, 20.995], [7.513, 6.789, 22.614], [2.404, 4.405, 19.327], [3.902, 8.509, 18.848], [8.649, 3.928, 15.248], [2.225, 5.551, 17.521], [2.535, 4.71, 16.036], [7.367, 1.347, 17.304], [0.445, 6.756, 16.897], [6.088, 0.212, 17.262], [7.613, 7.39, 16.768], [7.479, 0.006, 19.339], [1.806, 9.87, 15.504], [9.246, 8.231, 20.63], [5.489, 0.654, 12.33], [0.644, 0.533, 14.897], [1.273, 5.44, 15.23], [10.286, 2.77, 14.671], [6.472, 6.55, 14.798], [1.099, 8.381, 15.651], [7.581, 4.568, 13.648], [8.049, 7.997, 18.418], [4.175, 5.662, 19.161], [3.848, 1.892, 12.14], [7.937, 8.656, 15.893], [9.425, 3.554, 17.249], [0.354, 1.952, 16.954]]}, "structure_after_r2SCAN": {"cell_angstrom": [10.5, 10.5, 30.0], "elements": "O O Si Si Si Si O Si O O O Si O O O O O O O O Si Si Si Si O O O O O O O Si O O O O O O Si O Si O O O Si Si Si Si O O Si Si Si O O O Si O O O O O O Si Si Si O O O O O O Hf O O O Hf O Hf O O Hf Hf O Hf O O O O Hf O Hf Hf O O O O O O O O O O O O O O O O Hf O O Hf Hf O Hf O O O O Hf Hf Hf O Hf Hf Hf Hf O O O O O O Hf O O O O Hf Hf O O Hf O Lu O V V Lu O V O V O O O O O O O O O O Lu O O Lu", "tags": "010000111110011101010010010000100010011011011011111011111011000100110000112111222221222122211122112221212111111212222112121212211211222112112121111111111111111111111111", "positions_angstrom": [[1.488, 1.186, 7.158], [3.636, 1.397, 10.176], [5.208, 3.607, 6.502], [2.001, 6.512, 8.723], [0.108, 1.765, 7.853], [2.524, 10.424, 6.932], [4.628, 3.78, 12.458], [0.762, 1.803, 13.604], [2.279, 2.174, 13.464], [8.946, 0.566, 17.142], [2.988, 5.782, 12.223], [10.142, 4.735, 8.153], [2.964, 9.984, 8.451], [9.11, 7.748, 10.401], [4.681, 9.495, 10.364], [7.098, 9.158, 11.134], [0.076, 7.246, 5.359], [9.01, 5.164, 11.346], [6.92, 10.474, 6.371], [5.146, 8.698, 12.833], [5.449, 0.636, 6.705], [6.545, 5.991, 6.644], [3.776, 8.519, 13.598], [3.738, 6.014, 6.367], [5.057, 3.62, 8.119], [6.71, 4.05, 10.26], [7.717, 6.801, 5.888], [5.443, 2.107, 6.025], [2.614, 6.814, 5.535], [1.752, 9.341, 6.001], [2.144, 7.175, 10.179], [5.653, 4.68, 9.182], [9.348, 0.839, 7.343], [1.266, 7.563, 7.727], [8.245, 7.031, 12.832], [9.539, 5.99, 7.332], [3.376, 6.123, 7.952], [3.286, 9.883, 14.411], [4.466, 5.191, 11.793], [9.103, 8.836, 6.474], [5.672, 9.704, 11.637], [0.205, 1.747, 9.484], [10.342, 3.314, 7.372], [2.177, 3.065, 16.241], [5.087, 6.529, 15.542], [9.23, 7.217, 6.288], [9.827, 1.382, 10.798], [7.015, 6.022, 13.222], [4.493, 5.228, 10.167], [8.934, 4.277, 9.068], [8.3, 3.987, 10.485], [4.172, 0.146, 9.33], [1.975, 6.961, 11.768], [5.7, 6.15, 12.302], [8.686, 2.514, 11.022], [0.395, 6.776, 12.121], [9.332, 6.718, 11.643], [7.96, 9.428, 8.568], [0.151, 1.362, 12.192], [9.297, 10.386, 10.606], [6.523, 4.466, 6.076], [3.907, 4.44, 5.939], [3.986, 0.092, 6.185], [8.341, 9.179, 10.127], [1.427, 7.761, 6.11], [8.323, 10.082, 7.142], [3.996, 7.468, 14.823], [2.501, 8.236, 12.645], [5.176, 6.732, 6.177], [1.083, 5.178, 8.763], [6.45, 5.825, 8.295], [5.37, 0.556, 8.324], [7.435, 1.593, 20.291], [0.721, 3.162, 18.689], [7.475, 4.272, 22.566], [8.899, 6.076, 16.178], [0.432, 7.07, 20.235], [2.256, 2.949, 20.629], [7.476, 8.053, 23.945], [0.481, 6.806, 22.364], [3.976, 4.278, 22.576], [5.726, 5.388, 22.849], [3.974, 8.056, 23.951], [6.964, 2.478, 18.397], [5.726, 0.144, 22.858], [0.476, 4.277, 22.575], [9.226, 1.507, 24.338], [9.108, 2.857, 20.187], [2.225, 1.512, 24.345], [3.976, 2.808, 23.969], [5.726, 1.509, 24.336], [7.571, 6.902, 20.155], [5.694, 4.303, 19.184], [3.992, 3.188, 18.76], [2.226, 9.204, 24.382], [2.226, 3.956, 24.388], [5.789, 7.109, 16.91], [2.171, 0.402, 20.697], [9.222, 3.952, 24.387], [0.479, 9.531, 22.566], [3.968, 1.559, 22.382], [2.174, 8.186, 20.426], [2.224, 6.762, 24.329], [0.502, 8.396, 18.444], [7.474, 1.554, 22.38], [0.21, 5.779, 18.654], [7.277, 2.189, 15.671], [5.785, 2.931, 20.621], [2.084, 10.387, 16.911], [3.957, 1.812, 20.307], [5.602, 0.382, 20.678], [3.964, 6.807, 22.365], [2.203, 9.681, 18.978], [0.478, 8.054, 23.95], [5.728, 9.2, 24.377], [2.226, 0.15, 22.863], [7.476, 9.527, 22.559], [5.889, 8.128, 20.082], [3.874, 0.478, 18.802], [3.974, 9.531, 22.566], [5.48, 9.756, 18.819], [0.476, 2.807, 23.97], [0.508, 1.829, 20.304], [9.227, 6.757, 24.317], [9.313, 9.674, 18.925], [9.226, 5.388, 22.849], [2.225, 5.394, 22.854], [4.029, 7.135, 20.206], [7.47, 5.28, 18.759], [5.729, 3.954, 24.388], [4.354, 5.075, 15.668], [0.464, 0.512, 18.751], [5.724, 6.76, 24.316], [0.478, 1.559, 22.383], [7.476, 2.805, 23.966], [2.142, 5.668, 20.645], [9.311, 0.404, 20.703], [9.224, 9.197, 24.375], [9.237, 5.646, 20.706], [9.309, 4.318, 18.817], [9.227, 0.144, 22.858], [5.83, 5.662, 20.743], [7.474, 6.8, 22.362], [2.366, 4.384, 19.091], [3.856, 8.476, 18.617], [8.602, 3.855, 15.047], [2.231, 5.488, 17.266], [2.573, 4.624, 15.795], [7.321, 1.273, 17.04], [0.473, 6.666, 16.605], [6.068, 0.108, 17.001], [7.632, 7.314, 16.53], [7.442, -0.065, 19.114], [1.819, 9.847, 15.344], [9.218, 8.218, 20.412], [5.622, 0.65, 12.28], [0.66, 0.5, 14.733], [1.321, 5.368, 14.974], [10.299, 2.737, 14.549], [6.526, 6.51, 14.751], [1.134, 8.342, 15.463], [7.528, 4.542, 13.475], [8.055, 7.908, 18.209], [4.13, 5.635, 18.941], [3.964, 1.897, 12.142], [8.008, 8.598, 15.706], [9.331, 3.454, 17.052], [0.319, 1.905, 16.738]]}, "run_times": ["melt and quench of 2 cells with the learned potential PET-MAD, 64 runs (168 atoms): 2,407 to 5,410 s each on 4 vCPUs (AMD EPYC, Intel Xeon).", "r²SCAN relaxation, 128 runs (168 atoms): 108 to 1,601 s each on 16 vCPUs (AMD EPYC, Intel Xeon).", "HSE06 single point, 4 runs (168 atoms): 664 to 1,218 s each on 16 vCPUs (AMD EPYC, Intel Xeon)."]}